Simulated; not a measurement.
{"formula": "GaCrTe3", "space_group": "P2_1/m", "property": "relaxed structure and formation energy", "method": {"name": "r²SCAN+rVV10", "program": "dft", "known_error": "On layered crystals in our tests, it missed measured formation enthalpies by 0.08 eV per atom and volumes by 1.9% on average. Its competing phases and elements may have used any of our builds. Put on one zero, their energies agreed within 0.13 meV per atom in nine of ten, but about one magnetic run in fifty ended in another state."}, "notes": ["A learned potential took the relaxation's first steps, and DFT finished it. No distortion of lower symmetry was looked for, except any that an order of spins or orbitals brings, so the crystal may be unstable against one.", "The values with spin–orbit coupling rest on a further run, with no atom moved and the spins started along c. All the others leave it out.", "The hull is built from a list of measured and predicted phases of these elements, in the same method. Most of those were relaxed by a learned potential and then loosely by DFT, which in a few left the potential's cell as it was.", "In our tests the cohesive energies of 22 transition metals missed by 0.4 eV per atom on average, and a compound carries its elements' errors in proportion.", "A label such as Te1 counts that element's sites, in the structure's order.", "Its gap is called direct or indirect in the zone of the magnetic cell, which is twice as large as the crystal's primitive cell and folds its bands.", "Its band edges weren't searched for again with spin–orbit coupling, so its gap with that may be too wide. Its two gaps alone don't show whether spin–orbit coupling has inverted the bands.", "r²SCAN+rVV10 can choose the wrong magnetic order, or give one to a crystal that really has none."], "caution": "Some of these results are doubtful; see the notes after them.", "values": {"formation_energy_eV_per_atom": -0.362, "energy_above_hull_meV_per_atom": 57, "cohesive_energy_eV_per_atom": 3.22, "band_gap_eV": 0.21, "gap_is_direct": false, "least_direct_gap_eV": 0.25, "density_g_per_cm3": 5.66, "volume_Å3_per_atom": 29.61, "magnetic_order": "antiferromagnetic", "kind_of_order_is_decided_in_this_method": true, "net_moment_μB_per_formula_unit": 0.0, "formation_energy_with_spin_orbit_eV_per_atom": -0.356, "band_gap_with_spin_orbit_eV": 0.08, "dimensions_of_bonding": 2, "is_polar": false, "nearest_neighbours_Å": {"Ga–Te": 2.56, "Cr–Te": 2.74}, "neighbours": {"Ga": "4 Te (1 at 2.56, 2 at 2.63 and 1 at 2.70 Å) [GaTe₄, with angles of 95, 100, 113 and 134°]", "Cr": "6 Te at 2.74 to 2.79 Å [CrTe₆ octahedron, angles 85 to 99°]", "Te1": "1 Ga at 2.70 Å and 3 Cr (2 at 2.78 and 1 at 2.79 Å)", "Te2": "1 Ga at 2.56 Å and 2 Cr at 2.74 Å", "Te3": "2 Ga at 2.63 Å and 1 Cr at 2.76 Å"}, "shortest_distances_of_other_pairs_Å": {"Ga–Cr": 3.76}, "lowest_mixture_of_other_formulas": [{"formula": "Cr2Te3", "space_group": "P-31c", "share_of_atoms": 0.5, "formation_energy_eV_per_atom": -0.454, "structure_is_from": "the Materials Project"}, {"formula": "Ga2Te3", "space_group": "Cc", "share_of_atoms": 0.5, "formation_energy_eV_per_atom": -0.382, "structure_is_from": "the Materials Project"}], "energy_above_that_mixture_meV_per_atom": 56}, "structure": {"cell": {"a": 6.818, "b": 4.031, "c": 10.867, "beta": 97.38}, "sites": [["Ga", "2e", -0.001, 0.25, 0.2451], ["Cr", "2e", 0.5395, 0.25, 0.6655], ["Te", "2e", 0.2697, 0.25, 0.4495], ["Te", "2e", 0.6209, 0.25, 0.2081], ["Te", "2e", 0.8413, 0.25, 0.8612]], "relaxed_in": "r²SCAN+rVV10", "before_relaxation": {"source": "a calculated one from the Alexandria database", "space_group": "P2_1/m", "cell": {"a": 6.94, "b": 4.073, "c": 11.363, "beta": 98.42}, "sites": [["Ga", "2e", 0.0018, 0.25, 0.2491], ["Cr", "2e", 0.5322, 0.25, 0.6611], ["Te", "2e", 0.2843, 0.25, 0.446], ["Te", "2e", 0.6236, 0.25, 0.2197], ["Te", "2e", 0.834, 0.25, 0.8507]]}}, "notes_on_the_results": {"notes": ["Through its 4 Te, Ga shares edges with 2 Cr, and corners with 2 Ga (Ga–Te–Ga 100°) and 3 Cr. Through its 6 Te, Cr shares edges with 2 Ga and 4 Cr, and corners with 3 Ga.", "The strongest bonds, judged by their lengths, form layers, and the shortest contact between those is Te–Te at 4.02 Å.", "The formation energy is relative to α-Ga, antiferromagnetic bcc Cr and trigonal Te.", "The crystal lies 57 meV per atom above another structure of this formula, one built by analogy with a form of GaCrSe₃, in space group Pnma. That structure has a formation energy of −0.420 eV per atom and 29.6 Å³ per atom, and is listed with 20 atoms in its primitive cell. On its own mesh of k-points, that structure's gap is 0.5 eV in r²SCAN+rVV10 (a full calculation may find another magnetic order, and a gap that differs by about 1 eV).", "Calculated moments can open a gap as narrow as this crystal's in one that is really a metal, as r²SCAN's do in TaSe₂, though a real gap may also be wider."]}, "run_times": {"relaxation_and_ground_state": ["The learned potential PET-OMat, first guess at the structure, which DFT may not use (10 atoms): 9 s on 4 vCPUs (AMD EPYC).", "r²SCAN+rVV10 single point (10 atoms, 30 k-points, spin-polarised): 13 s on 4 vCPUs (AMD EPYC).", "r²SCAN+rVV10 single point, 14 runs (spin-polarised, light settings): from 9 s (10 atoms, 168 k-points) to 34 s (20 atoms, 80 k-points) on 16 vCPUs (AMD EPYC), summing to 4.3 min.", "r²SCAN+rVV10 relaxation, 4 runs (spin-polarised): from 17 s (10 atoms, 288 k-points, 2 steps) to 63 s (20 atoms, 144 k-points, 4 steps) on 16 vCPUs (AMD EPYC), summing to 2.2 min.", "r²SCAN+rVV10 single point with band energies, 3 runs (20 atoms, spin-polarised): from 19 s (20 k-points, bands at 12 k-points) to 71 s (144 k-points, bands at 82 k-points) on 16 vCPUs (AMD EPYC), summing to 2.3 min.", "r²SCAN+rVV10+SOC single point with band energies (20 atoms, 20 k-points, bands at 12 k-points): 53 s on 16 vCPUs (AMD EPYC).", "Together these used 2.6 vCPU-hours."]}}